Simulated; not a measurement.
{"formula": "TiIr4Zn2Ga", "space_group": "P4/mmm", "property": "plasma frequency and Fermi velocity", "method": {"name": "r²SCAN", "program": "The DFT code and BoltzTraP2 26.3.1", "known_error": "In our tests on 28 metals, its plasma frequencies missed the measured ones by 13% in the median and were mostly too high, most of all in the magnets Fe and FeSn, at 1.7 and 2.6 times the measured."}, "notes": ["BoltzTraP2 interpolated the bands from 180 irreducible k-points. The sums over the Fermi surface are at 300 K, without spin–orbit coupling. The plasma frequency is Drude's, unscreened. All electrons are taken to have one mean free path λ, which isn't calculated. Correlations that make electrons heavier are left out."], "values": {"plasma_frequency_eV": 4.86, "rms_fermi_velocity_1e5_m_per_s": 8.44, "resistivity_times_mean_free_path_1e-16_ohm_m2": 18.0, "lowest_plasma_frequency_eV": 4.77, "highest_plasma_frequency_eV": 5.03, "resistivity_times_mean_free_path_along_best_axis_1e-16_ohm_m2": 16.0, "resistivity_times_mean_free_path_along_worst_axis_1e-16_ohm_m2": 19.1}, "structure": {"cell": {"a": 4.264, "c": 6.082}, "sites": [["Ti", "1a", 0, 0, 0], ["Ir", "4i", 0, 0.5, 0.2538], ["Zn", "1b", 0, 0, 0.5], ["Zn", "1c", 0.5, 0.5, 0], ["Ga", "1d", 0.5, 0.5, 0.5]], "relaxed_in": "r²SCAN", "starting_structure": "a calculated one from the Open Quantum Materials Database"}, "ground_state": {"method": "r²SCAN", "program": "dft", "energy_above_hull_meV_per_atom": 0, "magnetic_order": "none"}, "notes_on_the_results": {"notes": ["The plasma frequency is 4.77 eV in the ab plane and 5.03 along c, with a root mean square of 4.86. On their own k-mesh, these sums have 0.18 states per eV and atom at the Fermi level.", "The resistivity times λ is 19.1 × 10⁻¹⁶ Ω m² in the ab plane and 16.0 along c, with a harmonic mean of 18.0."]}, "run_times": {"this_property": ["r²SCAN single point with band energies, 2 runs (8 atoms, 392 k-points): 12 s (bands at 75 k-points) and 16 s (bands at 180 k-points) on 4 vCPUs (AMD EPYC).", "r²SCAN single point with band energies (8 atoms, 392 k-points, bands at 320 k-points): 10 s on 16 vCPUs (AMD EPYC).", "BoltzTraP2, band interpolation and Boltzmann transport, 2 runs (8 atoms, 5 bands): 13 s (180 irreducible k-points) and 14 s (75 irreducible k-points) on 4 vCPUs (AMD EPYC).", "Together these used 6.3 vCPU-minutes."]}}